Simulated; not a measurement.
{"formula": "Pd3Se2", "space_group": "R32", "property": "plasma frequency and Fermi velocity", "method": {"name": "r²SCAN", "program": "The DFT code and BoltzTraP2 26.3.1", "known_error": "In our tests on 28 metals, its plasma frequencies missed the measured ones by 13% in the median and were mostly too high, most of all in the magnets Fe and FeSn, at 1.7 and 2.6 times the measured."}, "notes": ["BoltzTraP2 interpolated the bands from 226 irreducible k-points. The sums over the Fermi surface are at 300 K, without spin–orbit coupling. The plasma frequency is Drude's, unscreened. All electrons are taken to have one mean free path λ, which isn't calculated. Correlations that make electrons heavier are left out."], "caution": "The crystal's structure or ground state is in some doubt; see the notes after the results.", "structure": {"cell": {"a": 6.458, "c": 7.854}, "sites": [["Pd", "9d", 0.2504, 0, 0], ["Se", "6c", 0, 0, 0.2528]], "relaxed_in": "r²SCAN", "starting_structure": "a calculated one from the Open Quantum Materials Database"}, "values": {"plasma_frequency_eV": 3.42, "rms_fermi_velocity_1e5_m_per_s": 4.77, "resistivity_times_mean_free_path_1e-16_ohm_m2": 21.4, "lowest_plasma_frequency_eV": 3.39, "highest_plasma_frequency_eV": 3.49, "resistivity_times_mean_free_path_along_best_axis_1e-16_ohm_m2": 21.2, "resistivity_times_mean_free_path_along_worst_axis_1e-16_ohm_m2": 21.9}, "ground_state": {"method": "r²SCAN", "program": "dft", "energy_above_hull_meV_per_atom": 16, "magnetic_order": "none"}, "notes_on_the_results": {"notes": ["The plasma frequency is 3.39 eV in the ab plane and 3.49 along c, with a root mean square of 3.42.", "The resistivity times λ is 21.2 × 10⁻¹⁶ Ω m² in the ab plane and 21.9 along c, with a harmonic mean of 21.4.", "The remaining notes are on the crystal's structure and ground state.", "Learned potentials relaxed some other structures of this formula and put them higher, and DFT didn't calculate them, so one may still be lower."]}, "run_times": {"this_property": ["r²SCAN single point with band energies, 3 runs (5 atoms, 500 k-points): from 16 s (bands at 98 k-points) to 29 s (bands at 226 k-points) on 4 vCPUs (AMD EPYC), summing to 68 s.", "BoltzTraP2, band interpolation and Boltzmann transport, 2 runs (5 atoms, 4 bands): 3 s (98 irreducible k-points) and 4 s (226 irreducible k-points) on 4 vCPUs (Intel Xeon).", "Together these used 5.0 vCPU-minutes."]}}